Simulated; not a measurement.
{"formula": "La5Pd2Sn", "space_group": "I4/mcm", "property": "plasma frequency and Fermi velocity", "method": {"name": "r²SCAN", "program": "The DFT code and BoltzTraP2 26.3.1", "known_error": "In our tests on 28 metals, its plasma frequencies missed the measured ones by 13% in the median and were mostly too high, most of all in the magnets Fe and FeSn, at 1.7 and 2.6 times the measured."}, "notes": ["BoltzTraP2 interpolated the bands from 5517 irreducible k-points. The sums over the Fermi surface are at 300 K, without spin–orbit coupling. The plasma frequency is Drude's, unscreened. All electrons are taken to have one mean free path λ, which isn't calculated. Correlations that make electrons heavier are left out.", "These are the figures of the magnetic order that is given, and can change much with that order."], "caution": "The crystal's structure or ground state is in some doubt; see the notes after the results.", "structure": {"cell": {"a": 8.273, "c": 14.006}, "sites": [["La", "4c", 0, 0, 0], ["La", "16l", 0.1577, 0.6577, 0.1412], ["Pd", "8h", 0.3658, 0.8658, 0], ["Sn", "4a", 0, 0, 0.25]], "relaxed_in": "r²SCAN", "starting_structure": "a calculated one from the Alexandria database"}, "values": {"plasma_frequency_eV": 1.92, "rms_fermi_velocity_1e5_m_per_s": 2.07, "resistivity_times_mean_free_path_1e-16_ohm_m2": 31.1, "lowest_plasma_frequency_eV": 1.56, "highest_plasma_frequency_eV": 2.08, "resistivity_times_mean_free_path_along_best_axis_1e-16_ohm_m2": 27.6, "resistivity_times_mean_free_path_along_worst_axis_1e-16_ohm_m2": 41.9, "spin_polarisation_of_current_percent": -2}, "ground_state": {"method": "r²SCAN", "program": "dft", "energy_above_hull_meV_per_atom": 16, "magnetic_order": "ferromagnetic", "kind_of_order_is_decided_in_this_method": false}, "notes_on_the_results": {"notes": ["The plasma frequency is 2.08 eV in the ab plane and 1.56 along c, with a root mean square of 1.92.", "The resistivity times λ is 27.6 × 10⁻¹⁶ Ω m² in the ab plane and 41.9 along c, with a harmonic mean of 31.1.", "The mean plasma frequency is 1.35 eV for the majority spin and 1.37 eV for the minority spin, which add in squares. In these sums the two spins have 0.60 and 0.38 states per eV and atom, with root-mean-square velocities of 1.86 and 2.36 × 10⁵ m/s. With one relaxation time, the current's spin polarisation is 2%, in favour of the minority spin.", "The remaining notes are on the crystal's structure and ground state.", "The magnetic order is undecided, since the lowest states are too close to rank with confidence. DFT often gives a metal weak moments that the real one lacks, so this one's may not be real."]}, "run_times": {"this_property": ["r²SCAN single point with band energies, 30 runs (16 atoms, 200 k-points, spin-polarised): from 38 s (bands at 50 k-points) to 4.8 min (bands at 320 k-points) on 16 vCPUs, summing to 65 min.", "BoltzTraP2, band interpolation and Boltzmann transport, 6 runs (16 atoms): from 4 s (26 bands, 126 irreducible k-points) to 43 s (26 bands, 2,041 irreducible k-points) on 4 vCPUs (AMD EPYC), summing to 75 s.", "BoltzTraP2, band interpolation and Boltzmann transport (16 atoms, 26 bands, 5,517 irreducible k-points): 3.3 min on 32 vCPUs (AMD EPYC).", "Together these used 19 vCPU-hours."]}}